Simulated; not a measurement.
{"step": "cyclo[C(CH3)CHCCHCH]* → cyclo[C(CH2)CHCCHCH]* + H*", "face": "D0₂₃-ZrAl₃(110)", "about": "Part of a network of reactions for the thermal atomic layer deposition of ZrAl3 on itself. The slab was cut from the crystal at rev-vdW-DF2's lattice (a = 4.007, c = 17.296 Å), and is 8.6 Å thick, with its lowest 57% of atoms held and Al outermost. In rev-vdW-DF2 it had the lowest surface energy of 26 endings of 5 low-index faces that aren't polar, each in its smallest cell, at chemical potentials midway between those of the film's equilibria with its two neighbouring solids. In rev-vdW-DF2's tests of this slab with Cl, CO and an adatom, a finer k-mesh than the energies' moved an energy of adsorption by up to 0.03 eV (1.9%), a wider cell (where the site was the same) by 0.01 eV (0.7%), and more held layers by 0.05 eV (3.6%), where the percentages are of those energies' mean size. The film is taken to be this form of the crystal, though it may grow in another, or be amorphous.", "method": "Plane-wave PAW DFT in our DFT code. rev-vdW-DF2 made the structures and vibrations, from starts that learned potentials proposed, and r²SCAN+rVV10, optB88-vdW and RPBE are single points on those structures. optB88-vdW is close kin to rev-vdW-DF2, so their agreement shows little, and RPBE has no dispersion, so it binds large fragments too weakly. A star marks what is adsorbed. Each fragment is alone in its cell on a clean face, where a film that grows is crowded and rough. Energies are electronic, with no zero-point energy unless they say so. The slab is Al66Zr18, with its lowest 48 atoms held, in a cell of 1.47 nm² by 27.5 Å, with a dipole correction. Its k-mesh is 2×2 shifted for structures and 3×3 shifted for energies, which are extrapolated from a Gaussian smearing of 0.2 eV. Each energy had a search for lower electronic states. rev-vdW-DF2's also tested for a magnet, and the other methods have spin only where it found one. Wavenumbers are with the slab held still, so by the reduced mass the stretch of a bond to one of its atoms is too low, by up to about half where that atom is much the lighter. Reactants and products are each at their lowest found, and apart, from runs that aren't among those timed here. Atoms count as bonded within 1.22 times the sum of their covalent radii plus 0.1 Å, and hollows of different stacking aren't told apart.", "search": "The learned potential PET-MAD began 18 scans and 40 guesses with the bonds half made, and refined the lowest, which it also tried at 24 other places. Another learned potential climbed from 32 copies of the lowest tops. DFT tried 3 of the lowest paths, and a lower one may exist. Moves between sites and conformers are taken to be faster than the step. One calculator jumped between all these structures, which is the likely cause of any warning on its trajectory's energy.", "known_errors": ["Against 15 barriers of small molecules on Ru, Rh, Ir and NiAl, derived from measurements (three are those of functionals that match molecular beams, one of them RPBE), the mean absolute error was 0.41 eV (46% of the mean size) in rev-vdW-DF2, 0.50 (55%) in r²SCAN+rVV10, 0.35 (39%) in optB88-vdW and 0.16 (18%) in RPBE. On average rev-vdW-DF2 put the 7 from the gas 0.56 eV (77%) too low, the 5 splittings on the surface 0.29 eV (31%) too low and the 3 recombinations 0.28 eV (22%) too high. In rev-vdW-DF2, 29 differences between them of over 0.2 eV (0.87 on average) were 58% off, and 86% had the right sign. So rev-vdW-DF2 missed our pass mark (0.2 eV and 25%, with differences under 50% off and 85% right in sign). RPBE met it. Trends between faces are barely tested. No measured case had a halogen, a precursor or a large ligand, or was on Mo or a silicide.", "A random 162 steps were searched again on PET-MAD alone, about three times as hard and from another seed. In rev-vdW-DF2 its top was over 0.1 eV lower (about 14% of a typical barrier) in 24, and that much higher in 11. Only 10 of the lower ones were converged saddles that lead to the products, and those were at most 0.5 eV lower.", "As a test of the program alone, VASP made r²SCAN+rVV10 single points on the same structures for 1099 steps of smaller fragments without spin. Its barriers differed from our DFT code's by a mean 0.004 eV (0.6% of their mean size), and by at most 0.03."], "outcome": "The top is a saddle that was converged on DFT's forces, with a negative curvature along its mode. DFT relaxations from its two sides gave the structures before and after it. Those could stop at 0.05 eV/Å, so either may be a shelf and no true minimum.", "top_above_the_reactants_eV": {"rev-vdW-DF2": 1.15, "r²SCAN+rVV10": 1.26, "optB88-vdW": 1.11, "RPBE": 1.28, "range": "0.17 eV, 14% of their mean size (0.15 eV without RPBE)"}, "reaction_energy_eV": {"rev-vdW-DF2": 0.25, "r²SCAN+rVV10": 0.27, "optB88-vdW": 0.3, "RPBE": 0.7, "range": "0.45 eV, 118% of their mean size (0.05 eV without RPBE)", "signs": "agree"}, "rates": {"about": "By transition-state theory, at kT/h over the highest in free energy of the top and the two sides, with no tunnelling, diffusion or count of equivalent paths. Where two fragments meet, a constant is per site, and is to be multiplied by both coverages. The adsorbate's atoms vibrate harmonically on a rigid slab, with imaginary modes and those under 50 cm⁻¹ raised to that, which understates the entropy of what is loosely bound.", "°C": [200, 300, 400], "forward": {"rev-vdW-DF2_zero_point_change_to_the_top_eV": -0.16, "rev-vdW-DF2_prefactor_over_the_top_at_300_°C_per_s": "6.9e+11", "log10_rate_constant_per_s": {"rev-vdW-DF2": [1.3, 3.1, 4.5], "r²SCAN+rVV10": [0.1, 2.2, 3.7], "optB88-vdW": [1.7, 3.5, 4.8], "RPBE": [-0.1, 2.0, 3.5], "range": [1.8, 1.5, 1.3], "range_without_RPBE": [1.6, 1.3, 1.1]}}, "backward": {"rev-vdW-DF2_zero_point_change_to_the_top_eV": 0.03, "rev-vdW-DF2_prefactor_over_the_top_at_300_°C_per_s": "2.9e+13", "log10_rate_constant_per_s": {"rev-vdW-DF2": [3.5, 5.3, 6.6], "r²SCAN+rVV10": [2.6, 4.5, 5.9], "optB88-vdW": [4.6, 6.2, 7.3], "RPBE": [6.9, 8.1, 9.0], "range": [4.3, 3.6, 3.1], "range_without_RPBE": [2.0, 1.7, 1.4]}}}, "in_rev-vdW-DF2": {"apart": {"cyclo[C(CH3)CHCCHCH]*": "C to 1 Al; C to 2 Al", "cyclo[C(CH2)CHCCHCH]*": "C to 1 Al (×2); C to 1 Al and 1 Zr; C to 2 Al and 1 Zr", "H*": "H to 2 Al"}, "along_the_path": {"before": {"eV_against_the_top_on_the_structures_mesh": -1.16, "parting_C1–H4_Å": 1.1, "bonded": "C to 1 Al; C to 2 Al"}, "top": {"eV_against_the_top_on_the_structures_mesh": 0.0, "parting_C1–H4_Å": 2.04, "bonded": "H to 1 Al; C to 1 Al; C to 2 Al"}, "after": {"eV_against_the_top_on_the_structures_mesh": -0.31, "parting_C1–H4_Å": 4.34, "bonded": "H to 2 Al; C to 1 Al; C to 2 Al"}}, "at_the_top": {"bonds_to_the_slab_Å": {"H4–Al(s)": [1.67], "C6–Al(s)": [2.15], "C8–Al(s)": [1.99, 2.38]}, "own_bonds_Å": {"C1–C5": 1.38, "C5–C6": 1.46, "C6–C8": 1.44, "C8–C9": 1.45, "C5–C11": 1.44, "C9–C11": 1.38}, "bader_charge_e": -1.79, "bader_charges_e": {"C1": -0.03, "C5": -0.01, "C6": -0.41, "C8": -0.83, "C9": -0.06, "C11": -0.05}, "work_function_eV": {"clean": 4.21, "with_it": 4.18}, "largest_move_of_a_slab_atom_Å": 0.23, "wavenumbers_cm-1": "263i 52 104 152 196 246 291 329 354 460 574 647 657 705 759 781 840 859 890 931 943 1032 1062 1135 1239 1284 1315 1376 1417 1448 1567 3062 3084 3091 3118 3152", "structure_Å": "C1 0.00 0.00 3.42; H2 -0.04 0.87 4.07; H3 0.96 -0.51 3.32; H4 0.80 1.05 1.86; C5 -1.15 -0.57 2.92; C6 -1.21 -1.73 2.03; H7 -0.42 -2.47 1.96; C8 -2.58 -1.95 1.64; C9 -3.33 -0.90 2.30; H10 -4.41 -0.77 2.18; C11 -2.50 -0.09 3.04; H12 -2.80 0.79 3.61; Al(s) 0.80 1.11 0.19; Al(s) -1.17 -0.90 0.04; Al(s) -3.26 -3.10 0.17"}}, "run_times": ["a search for a fragment's poses with the learned potential PET-MAD (96 atoms): 621 s on 16 vCPUs (Intel Xeon).", "a search for a step's saddles with the learned potential PET-MAD (96 atoms): 1,503 s on 16 vCPUs (Intel Xeon).", "rev-vdW-DF2 search for a saddle and its ends in our DFT code, with the learned potential PET-MAD choosing the steps, 2 runs (96 atoms): 523 to 1,061 s each on 16 vCPUs (AMD EPYC, Intel Xeon).", "rev-vdW-DF2 relaxation of a slab in our DFT code (84 atoms): 34 s on 16 vCPUs (Intel Xeon).", "rev-vdW-DF2 single point on a slab in our DFT code, with a search for lower electronic states, 3 runs (84 to 96 atoms): 20 to 343 s each on 16 vCPUs (AMD EPYC).", "r²SCAN+rVV10 single point on a slab in our DFT code, with a search for lower electronic states, 2 runs (84 to 96 atoms): 112 to 131 s each on 16 vCPUs (AMD EPYC).", "optB88-vdW single point on a slab in our DFT code, with a search for lower electronic states, 2 runs (84 to 96 atoms): 71 to 83 s each on 16 vCPUs (AMD EPYC, Intel Xeon).", "RPBE single point on a slab in our DFT code, with a search for lower electronic states, 2 runs (84 to 96 atoms): 30 to 46 s each on 16 vCPUs (AMD EPYC).", "searches for saddles and their ends with a learned potential, and not DFT (96 atoms): 7 s on one shared H100.", "rev-vdW-DF2 force constants of an adsorbate by finite differences in our DFT code, 2 runs (96 atoms): 546 to 1,477 s each on 16 vCPUs (AMD EPYC, Intel Xeon)."]}